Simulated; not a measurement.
{"formula": "K3SmAs2S8", "space_group": "C2/c", "property": "relaxed structure and ground state", "method": {"name": "r²SCAN+D4", "program": "our DFT code", "in_general": "The crystal is relaxed with density functional theory in our DFT code, a plane-wave PAW code, using r²SCAN+D4, with spin. That is r²SCAN, a meta-GGA functional, with the D4 correction for dispersion forces. DFT starts from a learned potential's guess (PET-MAD or PET-OMat) where that lies near the starting structure, and from the starting structure too where the guess goes far. A few collinear magnetic orders are tried wherever a moment survives, and the relaxation keeps the starting symmetry unless such an order lowers it. All this is at 0 K, for perfectly ordered crystals, without zero-point energy, spin–orbit coupling or a Hubbard U. D4 adds an attraction between pairs of atoms, whose strength goes by their elements, their numbers of neighbours and their estimated charges, and a term for triples. For many elements the pairs' strength can change abruptly with the number of neighbours, which put steps of up to 40 meV per atom in the energies of their measured crystals as we scaled the cells. Such steps turned up with Be, Na, Mg, K, Ca, Cr, Mn, Fe, Co, Ni, Rb, Sr, Tc, Ru, Pd, In, Sn, Cs, Ba, Eu, Re, Os, Tl and Pb, though seldom with some of them. Smaller ones, of up to about 7 meV per atom, also turned up with some of the other elements, most often Mo and W.", "caveats": ["Sm's empty 4f level may really lie below the conduction band, and narrow the gap.", "Holding 4f in the core leaves false steps in formation energy. Beyond La's own error against measurement, our sesquioxides in plain r²SCAN are bound too weakly by 0.4 eV for each Pr, 0.25 for Nd and 0.1 for Sm, and too strongly by up to 0.1 for Tb to Er and 0.2 for Tm.", "The steps are smaller in alloys. The energy above competing phases mostly cancels these steps. A frozen 4f shell overstates the lanthanides' contraction. In our r²SCAN tests against measured cells, insulators' volumes were typically 2% too large with Pr or Nd and 1 to 2% too small with Dy to Tm, against 0.5% too large with Y, La or Lu.", "Our PAW files hold the 4f electrons of Sm in the core, as those of a trivalent ion, so its 4f moments and levels are left out unless a method treats that shell by name."]}, "notes": ["Sm is calculated as trivalent, with its 4f electrons held in the core, so their moment and levels are left out. Its PAW file is pslibrary's, regenerated by Quantum ESPRESSO 7.5's atomic code with an added f projector that was set by agreement with VASP.", "Holding 4f in the core leaves false steps in formation energy. Beyond La's own error against measurement, our sesquioxides in plain r²SCAN are bound too weakly by 0.4 eV for each Pr, 0.25 for Nd and 0.1 for Sm, and too strongly by up to 0.1 for Tb to Er and 0.2 for Tm. Gd's and Lu's, with 4f in the valence, are 0.15 and 0.2 too weak on that scale. The steps are smaller in alloys. The energy above competing phases mostly cancels these steps. A frozen 4f shell overstates the lanthanides' contraction. In our r²SCAN tests against measured cells, insulators' volumes were typically 2% too large with Pr or Nd and 1 to 2% too small with Dy to Tm, against 0.5% too large with Y, La or Lu. Sm's empty 4f level may really lie below the conduction band, and narrow the gap.", "The dispersion term of r²SCAN+D4 can change abruptly with an atom's number of neighbours. As we scaled measured crystals' cells, this put steps of up to 12 meV per atom in the energies of some with K. We didn't check this crystal or its elements' references for such a step. One could make its cell and energy wrong."], "structure": {"cell": {"a": 10.391, "b": 18.739, "c": 8.804, "beta": 116.69}, "sites": [["K", "4a", 0, 0, 0], ["K", "4e", 0, 0.2375, 0.25], ["K", "4e", 0, 0.4952, 0.25], ["Sm", "4e", 0, 0.7434, 0.25], ["As", "8f", 0.2188, 0.3777, 0.1041], ["S", "8f", 0.0119, 0.3572, 0.5175], ["S", "8f", 0.1833, 0.1759, 0.6507], ["S", "8f", 0.2005, 0.1716, 0.0607], ["S", "8f", 0.2458, 0.01, 0.8722]], "relaxed_in": "r²SCAN+D4", "starting_structure": "a measured one from the Crystallography Open Database", "before_relaxation": {"space_group": "C2/c", "cell": {"a": 10.374, "b": 18.823, "c": 8.848, "beta": 117.01}, "sites": [["K", "4a", 0, 0, 0], ["K", "4e", 0, 0.2362, 0.25], ["K", "4e", 0, 0.495, 0.25], ["Sm", "4e", 0, 0.743, 0.25], ["As", "8f", 0.218, 0.3769, 0.104], ["S", "8f", 0.0129, 0.3562, 0.5177], ["S", "8f", 0.1835, 0.1768, 0.6524], ["S", "8f", 0.2008, 0.1718, 0.0593], ["S", "8f", 0.2461, 0.0115, 0.8716]]}}, "values": {"volume_Å3_per_atom": 27.35, "density_g_per_cm3": 2.92, "formation_energy_eV_per_atom": -1.084, "band_gap_eV": 2.06, "least_direct_gap_eV": 2.2, "magnetic_order_without_4f_moments": "none"}, "measured": ["Measured at 220 K: a = 10.374 Å, b = 18.823 Å, c = 8.848 Å and β = 117.01° (Wu et al., Inorganic Chemistry, 2006; COD 4332844). The relaxed volume is 0.5% smaller. In the measured cell, the relaxed fractional coordinates put every atom within 0.03 Å of its measured place."], "notes_on_the_results": {"notes": ["Relaxed K₃SmAs₂S₈: space group C2/c, 28 atoms in the primitive cell, 27.35 Å³ per atom, 2.92 g/cm³", "Neighbours: K1 has 8 S (2 at 3.13, 2 at 3.23 and 4 at 3.74 Å). K2 and K3 have 8 S at 3.20 to 3.48 Å. Sm has 8 S at 2.83 to 3.10 Å. As has 4 S (1 at 2.13 and 3 at 2.18 Å) [AsS₄ tetrahedron, angles 105 to 113°]. S1 and S2 have 1 As at 2.18 Å, 1 Sm at 2.83 to 2.86 Å and 3 K at 3.21 to 3.74 Å. S3 has 1 As at 2.18 Å, 2 Sm at 3.04 and 3.10 Å and 2 K at 3.43 and 3.74 Å. S4 has 1 As at 2.13 Å and 4 K at 3.13 to 3.27 Å. The shortest K–As distance is 3.77 Å.", "DFT ends in this structure both from the starting structure and from a learned potential's guess.", "Formation energy: −1.084 eV per atom, from bcc K (space group Im-3m), rhombohedral Sm (space group R-3m), grey As (space group R-3m) and orthorhombic S₈ (space group Fddd).", "Magnetism: no moments survive from a start with parallel spins. Sm's 4f moment is left out, since its 4f electrons are held in the core.", "Band gap (r²SCAN+D4): 2.06 eV, indirect, from the zone-boundary point k = (0, 1, 0) to Γ. The least direct gap is 2.20 eV, at the zone-boundary point k = (0, 1, 0). Here k is in the reciprocal axes of the conventional cell."]}, "run_times": {"this_calculation": ["The learned potential PET-OMat, first guess at the structure, which DFT may not use (28 atoms): 13 s on 4 vCPUs (AMD EPYC).", "Our DFT code, r²SCAN+D4 single point, 3 runs (28 atoms): from 10 s to 19 s (both of those: 16 k-points, spin-polarised) on 16 vCPUs, summing to 39 s.", "Our DFT code, r²SCAN+D4 relaxation, 2 runs (28 atoms): 9 s (12 k-points, 5 steps) and 14 s (16 k-points, 7 steps) on 16 vCPUs (AMD EPYC).", "Our DFT code, r²SCAN+D4 single point with band energies, 2 runs (28 atoms, 16 k-points): 9 s (bands at 10 k-points) and 14 s (bands at 44 k-points) on 16 vCPUs.", "Together these used 24 vCPU-minutes."]}}